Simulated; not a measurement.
{"material": "RuAl(110) on TaSi₂(10−11) (C40 structure)", "family": "metal films on ceramics with which they would react", "design": {"metal": "RuAl(110)", "substrate": "TaSi2(10-11)"}, "interface": "RuAl(110) on TaSi₂(10−11) (C40 structure)", "metal_structure": "caesium chloride", "model": "A clean film on a clean face, at 0 K. It is strained to a common cell with at least six of its atoms to a layer, and never to a smaller one or a multiple of that, even where the two lattices match, so it usually meets the face at many different sites. The work of adhesion is the work to part them, or twice the metal's surface energy if that is less. The contact angle follows from it by the Young–Dupré equation.", "method": "r²SCAN+rVV10 with PAW at 450 eV, in the DFT code. The learned potential PET-MAD searched for the face's reconstruction and the film's placing, and DFT relaxed the lowest that it found, with the ceramic's lower half held and the film's outer layers rigid. There is no dipole correction. Each material's crystal and surface energy, and an insulator's band edges, were calculated once beforehand, and aren't among this design's timed runs.", "check_against_measurements": {"summary": "This method failed its check. On 45 pairs that would react, changes in the work of adhesion were 1.3 J/m² from those of liquid drops, mostly read at second hand, where 0.45 was allowed and predicting none gives 0.94. Under half of the large changes had the right sign. The drops' works were divided by 0.78, for temperature. A real drop lies on the products of its reaction, while this film lies on the unreacted crystal. The angle was not scored, and the height and any barrier are unchecked.", "properties": {}}, "warnings": ["The film is perfectly ordered, and none of its elements is let gather at a face. Its contact angle is only formal."], "work_of_adhesion_J_per_m2": 3.82, "work_to_part_J_per_m2": 3.82, "work_to_part_before_sides_relax_J_per_m2": 4.45, "work_to_part_by_PET_MAD_J_per_m2": 3.49, "given_back_as_sides_relax_J_per_m2": {"film": 0.39, "ceramic": 0.24}, "contact_angle_degrees": 65, "metal_surface_energy_J_per_m2": 2.7, "ceramic_surface_energy_mean_of_both_faces_J_per_m2": 2.44, "first_layer_above_highest_ceramic_atom_angstrom": 1.74, "first_layer_to_nearest_ceramic_atom": {"Al–Si": {"least_angstrom": 2.46, "mean_angstrom": 2.79, "film_atoms": 12, "film_atoms_near_the_least": 8, "near_means_within_angstrom": 0.35}, "Al–Ta": {"least_angstrom": 2.6, "mean_angstrom": 3.12, "film_atoms": 12, "film_atoms_near_the_least": 2, "near_means_within_angstrom": 0.35}, "Ru–Si": {"least_angstrom": 2.16, "mean_angstrom": 2.48, "film_atoms": 12, "film_atoms_near_the_least": 9, "near_means_within_angstrom": 0.35}, "Ru–Ta": {"least_angstrom": 2.53, "mean_angstrom": 2.89, "film_atoms": 12, "film_atoms_near_the_least": 6, "near_means_within_angstrom": 0.35}}, "in_the_top_angstrom_of_a_cell_of_the_bare_face": "2 Si and 1 Ta", "area_angstrom2": 147.7, "film_principal_strains": [0.0445, -0.0598], "angle_as_laid_between_film_shortest_in_plane_bond_and_face_shortest_repeat_degrees": 37.7, "k_mesh": [3, 2, 1], "crystals": ["TaSi₂ is indexed in P6422, with a = 4.767 Å, c = 6.556 Å, as DFT relaxed it. It started from the Crystallography Open Database's entry 1532207, which PET-MAD relaxed first.", "RuAl is indexed in Pm-3m, with a = 2.977 Å, as DFT relaxed it. It started from the Crystallography Open Database's entry 1527371, which PET-MAD relaxed first."], "structure_relaxed_by_PET_MAD": {"cell_angstrom": [[-6.704, -4.556, 0.0], [12.31, -13.668, 0.0], [0.0, 0.0, 28.976]], "elements": ["Si", "Si", "Si", "Si", "Si", "Si", "Si", "Si", "Si", "Si", "Si", "Si", "Si", "Si", "Si", "Si", "Ta", "Ta", "Ta", "Ta", "Ta", "Ta", "Ta", "Ta", "Ta", "Ta", "Ta", "Ta", "Si", "Si", "Si", "Si", "Si", "Si", "Si", "Si", "Si", "Si", "Si", "Si", "Si", "Si", "Si", "Si", "Si", "Si", "Si", "Si", "Si", "Si", "Si", "Si", "Ta", "Ta", "Ta", "Ta", "Ta", "Ta", "Ta", "Ta", "Ta", "Ta", "Ta", "Ta", "Si", "Si", "Si", "Si", "Si", "Si", "Si", "Si", "Si", "Si", "Si", "Si", "Si", "Si", "Si", "Si", "Si", "Si", "Si", "Si", "Si", "Si", "Si", "Si", "Ta", "Ta", "Ta", "Ta", "Ta", "Ta", "Ta", "Ta", "Ta", "Ta", "Ta", "Ta", "Si", "Si", "Si", "Si", "Si", "Si", "Si", "Si", "Al", "Al", "Al", "Al", "Al", "Al", "Al", "Al", "Al", "Al", "Al", "Al", "Ru", "Ru", "Ru", "Ru", "Ru", "Ru", "Ru", "Ru", "Ru", "Ru", "Ru", "Ru", "Al", "Al", "Al", "Al", "Al", "Al", "Al", "Al", "Al", "Al", "Al", "Al", "Ru", "Ru", "Ru", "Ru", "Ru", "Ru", "Ru", "Ru", "Ru", "Ru", "Ru", "Ru", "Al", "Al", "Al", "Al", "Al", "Al", "Al", "Al", "Al", "Al", "Al", "Al", "Ru", "Ru", "Ru", "Ru", "Ru", "Ru", "Ru", "Ru", "Ru", "Ru", "Ru", "Ru", "Al", "Al", "Al", "Al", "Al", "Al", "Al", "Al", "Al", "Al", "Al", "Al", "Ru", "Ru", "Ru", "Ru", "Ru", "Ru", "Ru", "Ru", "Ru", "Ru", "Ru", "Ru"], "positions_angstrom": [[3.045, -12.734, 5.619], [1.643, -8.178, 5.619], [0.242, -3.622, 5.619], [11.15, -12.734, 5.619], [7.813, -9.521, 5.5], [-0.292, -9.521, 5.5], [-1.694, -4.965, 5.5], [9.214, -14.077, 5.5], [4.478, -8.515, 6.242], [3.077, -3.959, 6.242], [-5.029, -3.959, 6.242], [5.88, -13.071, 6.242], [0.34, -11.23, 6.922], [-1.061, -6.675, 6.922], [-2.463, -2.119, 6.922], [8.446, -11.23, 6.922], [2.721, -10.358, 6.799], [1.32, -5.803, 6.799], [-0.082, -1.247, 6.799], [4.123, -14.914, 6.799], [4.559, -6.047, 7.307], [-3.546, -6.047, 7.307], [7.362, -15.158, 7.307], [5.961, -10.603, 7.307], [1.707, -13.167, 8.021], [0.306, -8.611, 8.021], [-1.096, -4.055, 8.021], [9.813, -13.167, 8.021], [2.788, -7.872, 7.916], [1.387, -3.316, 7.916], [5.591, -16.984, 7.916], [4.19, -12.428, 7.916], [5.867, -8.169, 8.404], [-2.238, -8.169, 8.404], [-3.64, -3.614, 8.404], [7.269, -12.725, 8.404], [2.72, -5.336, 9.058], [-5.385, -5.336, 9.058], [5.523, -14.448, 9.058], [4.122, -9.892, 9.058], [1.695, -10.609, 9.158], [0.293, -6.053, 9.158], [-1.108, -1.497, 9.158], [3.096, -15.164, 9.158], [-0.751, -10.197, 9.733], [-2.153, -5.642, 9.733], [8.756, -14.753, 9.733], [7.354, -10.197, 9.733], [3.107, -12.818, 10.234], [1.706, -8.262, 10.234], [0.304, -3.706, 10.234], [11.213, -12.818, 10.234], [4.174, -7.443, 10.262], [-3.931, -7.443, 10.262], [6.977, -16.555, 10.262], [5.576, -11.999, 10.262], [0.649, -12.266, 10.889], [-0.789, -7.726, 10.844], [-2.197, -3.169, 10.832], [8.746, -12.273, 10.859], [3.119, -10.252, 11.468], [1.655, -5.718, 11.418], [0.272, -1.141, 11.428], [4.523, -14.796, 11.442], [4.174, -5.012, 11.419], [-3.934, -5.008, 11.474], [7.018, -14.106, 11.488], [5.627, -9.534, 11.493], [0.609, -9.785, 11.998], [-0.89, -5.241, 11.916], [10.09, -14.352, 11.974], [8.737, -9.731, 12.049], [5.561, -6.961, 12.587], [-2.613, -6.983, 12.549], [8.339, -16.119, 12.558], [7.03, -11.494, 12.553], [3.077, -7.686, 12.593], [1.64, -3.135, 12.553], [5.896, -16.824, 12.612], [4.527, -12.246, 12.634], [2.075, -11.766, 13.383], [0.582, -7.319, 13.216], [-0.85, -2.768, 13.162], [10.174, -11.84, 13.169], [3.075, -5.277, 13.655], [-5.086, -5.38, 13.819], [5.947, -14.427, 13.788], [4.61, -9.764, 13.774], [7.048, -9.075, 13.982], [-1.22, -9.071, 13.729], [-2.65, -4.59, 13.777], [8.415, -13.732, 13.867], [2.076, -9.227, 14.385], [0.511, -4.808, 14.141], [11.47, -13.898, 14.34], [3.498, -13.844, 14.394], [4.435, -7.306, 14.844], [-3.727, -7.45, 14.846], [7.319, -16.532, 14.891], [6.092, -11.9, 14.819], [0.203, -10.956, 14.966], [-1.277, -6.636, 14.915], [-2.43, -2.206, 14.999], [8.747, -11.447, 15.069], [3.61, -11.301, 15.281], [1.893, -6.629, 15.139], [0.397, -2.482, 15.218], [4.781, -16.029, 15.319], [3.995, -14.767, 17.284], [0.759, -17.173, 17.228], [5.695, -17.596, 17.177], [2.207, -19.71, 17.225], [7.207, -20.106, 17.311], [3.913, -22.443, 17.114], [8.732, -22.922, 17.211], [12.075, -20.514, 17.247], [10.116, -25.459, 17.444], [13.4, -23.324, 17.219], [11.495, -28.139, 17.149], [14.8, -25.992, 17.257], [1.551, -14.68, 16.854], [4.964, -12.369, 17.038], [3.224, -17.314, 16.795], [6.465, -15.022, 16.94], [4.669, -19.958, 16.972], [8.19, -17.698, 16.994], [6.351, -22.583, 16.86], [9.64, -20.291, 17.011], [7.762, -25.46, 17.208], [11.086, -22.98, 16.49], [9.097, -27.962, 17.034], [12.398, -25.777, 16.953], [2.432, -16.016, 19.199], [5.782, -13.733, 19.26], [3.95, -18.645, 19.237], [7.296, -16.355, 19.2], [5.466, -21.288, 19.226], [8.833, -19.027, 19.291], [6.958, -23.971, 19.246], [10.307, -21.655, 19.23], [8.412, -26.711, 19.344], [11.782, -24.376, 19.269], [9.888, -29.295, 19.251], [13.231, -27.061, 19.253], [3.336, -13.549, 19.283], [0.002, -15.822, 19.226], [4.863, -16.2, 19.195], [1.516, -18.45, 19.231], [6.392, -18.824, 19.244], [3.029, -21.111, 19.215], [7.905, -21.512, 19.233], [11.266, -19.181, 19.224], [9.376, -24.125, 19.306], [12.686, -21.929, 19.234], [10.836, -26.855, 19.297], [14.167, -24.595, 19.245], [4.13, -14.867, 21.371], [0.778, -17.145, 21.371], [5.623, -17.525, 21.371], [2.271, -19.803, 21.371], [7.116, -20.182, 21.371], [3.764, -22.46, 21.371], [8.609, -22.84, 21.371], [11.961, -20.562, 21.371], [10.102, -25.498, 21.371], [13.454, -23.22, 21.371], [11.595, -28.155, 21.371], [14.947, -25.877, 21.371], [1.708, -14.677, 21.371], [5.059, -12.399, 21.371], [3.201, -17.335, 21.371], [6.552, -15.057, 21.371], [4.694, -19.992, 21.371], [8.046, -17.714, 21.371], [6.187, -22.65, 21.371], [9.538, -20.372, 21.371], [7.68, -25.308, 21.371], [11.032, -23.03, 21.371], [9.173, -27.965, 21.371], [12.525, -25.687, 21.371], [2.454, -16.006, 23.476], [5.806, -13.728, 23.476], [3.947, -18.664, 23.476], [7.299, -16.386, 23.476], [5.44, -21.321, 23.476], [8.792, -19.043, 23.476], [6.933, -23.979, 23.476], [10.285, -21.701, 23.476], [8.426, -26.636, 23.476], [11.778, -24.358, 23.476], [9.919, -29.294, 23.476], [13.271, -27.016, 23.476], [3.384, -13.538, 23.476], [0.032, -15.816, 23.476], [4.876, -16.196, 23.476], [1.525, -18.474, 23.476], [6.37, -18.853, 23.476], [3.018, -21.131, 23.476], [7.863, -21.511, 23.476], [11.214, -19.233, 23.476], [9.356, -24.169, 23.476], [12.708, -21.891, 23.476], [10.849, -26.826, 23.476], [14.2, -24.548, 23.476]]}, "structure_relaxed_by_DFT": {"cell_angstrom": [[-6.704, -4.556, 0.0], [12.31, -13.668, 0.0], [0.0, 0.0, 28.976]], "elements": ["Si", "Si", "Si", "Si", "Si", "Si", "Si", "Si", "Si", "Si", "Si", "Si", "Si", "Si", "Si", "Si", "Ta", "Ta", "Ta", "Ta", "Ta", "Ta", "Ta", "Ta", "Ta", "Ta", "Ta", "Ta", "Si", "Si", "Si", "Si", "Si", "Si", "Si", "Si", "Si", "Si", "Si", "Si", "Si", "Si", "Si", "Si", "Si", "Si", "Si", "Si", "Si", "Si", "Si", "Si", "Ta", "Ta", "Ta", "Ta", "Ta", "Ta", "Ta", "Ta", "Ta", "Ta", "Ta", "Ta", "Si", "Si", "Si", "Si", "Si", "Si", "Si", "Si", "Si", "Si", "Si", "Si", "Si", "Si", "Si", "Si", "Si", "Si", "Si", "Si", "Si", "Si", "Si", "Si", "Ta", "Ta", "Ta", "Ta", "Ta", "Ta", "Ta", "Ta", "Ta", "Ta", "Ta", "Ta", "Si", "Si", "Si", "Si", "Si", "Si", "Si", "Si", "Al", "Al", "Al", "Al", "Al", "Al", "Al", "Al", "Al", "Al", "Al", "Al", "Ru", "Ru", "Ru", "Ru", "Ru", "Ru", "Ru", "Ru", "Ru", "Ru", "Ru", "Ru", "Al", "Al", "Al", "Al", "Al", "Al", "Al", "Al", "Al", "Al", "Al", "Al", "Ru", "Ru", "Ru", "Ru", "Ru", "Ru", "Ru", "Ru", "Ru", "Ru", "Ru", "Ru", "Al", "Al", "Al", "Al", "Al", "Al", "Al", "Al", "Al", "Al", "Al", "Al", "Ru", "Ru", "Ru", "Ru", "Ru", "Ru", "Ru", "Ru", "Ru", "Ru", "Ru", "Ru", "Al", "Al", "Al", "Al", "Al", "Al", "Al", "Al", "Al", "Al", "Al", "Al", "Ru", "Ru", "Ru", "Ru", "Ru", "Ru", "Ru", "Ru", "Ru", "Ru", "Ru", "Ru"], "positions_angstrom": [[3.045, -12.734, 5.619], [1.643, -8.178, 5.619], [0.242, -3.622, 5.619], [11.15, -12.734, 5.619], [7.813, -9.521, 5.5], [-0.292, -9.521, 5.5], [-1.694, -4.965, 5.5], [9.214, -14.077, 5.5], [4.478, -8.515, 6.242], [3.077, -3.959, 6.242], [-5.029, -3.959, 6.242], [5.88, -13.071, 6.242], [0.34, -11.23, 6.922], [-1.061, -6.675, 6.922], [-2.463, -2.119, 6.922], [8.446, -11.23, 6.922], [2.721, -10.358, 6.799], [1.32, -5.803, 6.799], [-0.082, -1.247, 6.799], [4.123, -14.914, 6.799], [4.559, -6.047, 7.307], [-3.546, -6.047, 7.307], [7.362, -15.158, 7.307], [5.961, -10.603, 7.307], [1.707, -13.167, 8.021], [0.306, -8.611, 8.021], [-1.096, -4.055, 8.021], [9.813, -13.167, 8.021], [2.788, -7.872, 7.916], [1.387, -3.316, 7.916], [5.591, -16.984, 7.916], [4.19, -12.428, 7.916], [5.867, -8.169, 8.404], [-2.238, -8.169, 8.404], [-3.64, -3.614, 8.404], [7.269, -12.725, 8.404], [2.72, -5.336, 9.058], [-5.385, -5.336, 9.058], [5.523, -14.448, 9.058], [4.122, -9.892, 9.058], [1.695, -10.609, 9.158], [0.293, -6.053, 9.158], [-1.108, -1.497, 9.158], [3.096, -15.164, 9.158], [-0.751, -10.197, 9.733], [-2.153, -5.642, 9.733], [8.756, -14.753, 9.733], [7.354, -10.197, 9.733], [3.107, -12.818, 10.234], [1.706, -8.262, 10.234], [0.304, -3.706, 10.234], [11.213, -12.818, 10.234], [4.174, -7.443, 10.262], [-3.931, -7.443, 10.262], [6.977, -16.555, 10.262], [5.576, -11.999, 10.262], [0.637, -12.26, 10.87], [-0.789, -7.728, 10.841], [-2.197, -3.165, 10.827], [8.744, -12.262, 10.851], [3.119, -10.257, 11.502], [1.658, -5.709, 11.45], [0.282, -1.143, 11.456], [4.534, -14.794, 11.467], [4.18, -5.005, 11.436], [-3.925, -5.002, 11.494], [7.028, -14.096, 11.509], [5.634, -9.54, 11.496], [0.596, -9.782, 11.982], [-0.88, -5.24, 11.905], [10.092, -14.338, 11.968], [8.738, -9.729, 12.047], [5.553, -6.939, 12.583], [-2.601, -6.977, 12.548], [8.35, -16.09, 12.567], [7.004, -11.458, 12.558], [3.089, -7.701, 12.609], [1.666, -3.145, 12.577], [5.912, -16.826, 12.636], [4.546, -12.262, 12.652], [2.125, -11.774, 13.437], [0.598, -7.33, 13.249], [-0.83, -2.753, 13.182], [10.182, -11.844, 13.19], [3.098, -5.296, 13.689], [-5.034, -5.389, 13.873], [5.988, -14.43, 13.854], [4.632, -9.791, 13.776], [7.061, -9.042, 13.951], [-1.199, -9.06, 13.778], [-2.611, -4.573, 13.767], [8.451, -13.691, 13.866], [2.116, -9.234, 14.401], [0.532, -4.811, 14.155], [11.512, -13.904, 14.357], [3.545, -13.838, 14.438], [4.477, -7.332, 14.853], [-3.685, -7.479, 14.851], [7.352, -16.546, 14.919], [6.103, -11.918, 14.836], [0.23, -10.973, 14.953], [-1.265, -6.57, 14.935], [-2.415, -2.171, 14.993], [8.739, -11.406, 15.053], [3.655, -11.252, 15.354], [1.907, -6.64, 15.17], [0.433, -2.493, 15.241], [4.78, -16.06, 15.324], [4.004, -14.795, 17.294], [0.784, -17.157, 17.243], [5.694, -17.601, 17.179], [2.203, -19.742, 17.237], [7.211, -20.131, 17.324], [3.925, -22.428, 17.127], [8.745, -22.919, 17.224], [12.095, -20.533, 17.268], [10.143, -25.42, 17.454], [13.394, -23.356, 17.233], [11.49, -28.158, 17.145], [14.818, -26.0, 17.271], [1.571, -14.674, 16.862], [4.982, -12.383, 17.056], [3.23, -17.329, 16.781], [6.468, -14.977, 16.9], [4.677, -19.961, 16.965], [8.181, -17.738, 16.997], [6.365, -22.609, 16.848], [9.644, -20.296, 17.012], [7.783, -25.508, 17.216], [11.09, -23.018, 16.545], [9.09, -27.931, 17.091], [12.417, -25.807, 16.934], [2.437, -16.025, 19.197], [5.791, -13.744, 19.26], [3.956, -18.654, 19.221], [7.302, -16.361, 19.193], [5.473, -21.285, 19.222], [8.839, -19.035, 19.295], [6.964, -23.986, 19.239], [10.32, -21.648, 19.225], [8.424, -26.715, 19.355], [11.785, -24.378, 19.262], [9.894, -29.298, 19.25], [13.236, -27.075, 19.251], [3.344, -13.563, 19.276], [0.007, -15.824, 19.219], [4.873, -16.214, 19.173], [1.524, -18.461, 19.226], [6.397, -18.829, 19.237], [3.034, -21.118, 19.198], [7.912, -21.526, 19.234], [11.275, -19.178, 19.207], [9.375, -24.115, 19.306], [12.7, -21.939, 19.234], [10.844, -26.851, 19.285], [14.169, -24.615, 19.237], [4.134, -14.874, 21.349], [0.782, -17.151, 21.349], [5.627, -17.531, 21.349], [2.275, -19.809, 21.349], [7.12, -20.189, 21.349], [3.768, -22.467, 21.349], [8.613, -22.846, 21.349], [11.965, -20.568, 21.349], [10.106, -25.504, 21.349], [13.458, -23.226, 21.349], [11.599, -28.162, 21.349], [14.951, -25.884, 21.349], [1.712, -14.684, 21.349], [5.064, -12.406, 21.349], [3.205, -17.341, 21.349], [6.557, -15.063, 21.349], [4.698, -19.999, 21.349], [8.05, -17.721, 21.349], [6.191, -22.656, 21.349], [9.543, -20.378, 21.349], [7.684, -25.314, 21.349], [11.036, -23.036, 21.349], [9.177, -27.972, 21.349], [12.529, -25.694, 21.349], [2.458, -16.012, 23.454], [5.81, -13.734, 23.454], [3.951, -18.67, 23.454], [7.303, -16.392, 23.454], [5.444, -21.328, 23.454], [8.796, -19.05, 23.454], [6.937, -23.985, 23.454], [10.289, -21.707, 23.454], [8.43, -26.643, 23.454], [11.782, -24.365, 23.454], [9.924, -29.3, 23.454], [13.275, -27.022, 23.454], [3.388, -13.545, 23.454], [0.036, -15.823, 23.454], [4.881, -16.202, 23.454], [1.529, -18.48, 23.454], [6.374, -18.86, 23.454], [3.022, -21.138, 23.454], [7.867, -21.517, 23.454], [11.219, -19.24, 23.454], [9.36, -24.175, 23.454], [12.712, -21.897, 23.454], [10.853, -26.833, 23.454], [14.205, -24.555, 23.454]]}, "notes_on_the_results": {"warnings": ["By PET-MAD's energies of known phases, these two would react, by 0.10 eV an atom. This is their contact before any new phase has grown."]}, "run_times": ["search of a film's placings with PET-MAD (204 atoms): 153 s on 16 vCPUs (Intel Xeon).", "r²SCAN+rVV10 relaxation of a slab, 5 runs (96 to 204 atoms): 72 to 1,311 s each on 16 vCPUs (AMD EPYC, Intel Xeon)."]}